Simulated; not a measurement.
{"what": "The least recoil energy that knocks CuH off a surface, as in sputtering and in the ion step of plasma atomic layer etching", "surface": "bare Cu(110), then modified (added H: 1 in the cell, or 1.4 per nm²)", "kick": "It's given to the group CuH, led by its Cu, with ligands that it shared with its neighbours, along the outward normal.", "series": "Other records change the material, its ending, the modifier, its coverage, the kicked atoms or the angle.", "method": "Born–Oppenheimer molecular dynamics in plane-wave PAW DFT, with r²SCAN in VASP, a cutoff of 400 eV and no dipole correction. It has a shifted 2×2 mesh, Gaussian smearing of 0.2 eV, whose free energy it follows, and the PAW files Cu and H.", "search": "The kicked atoms are given one common velocity, and the rest start still, at 0 K. Velocity Verlet moves them on VASP's forces, with no thermostat and a time step that keeps each move under about 0.1 Å. As bonds stretch, the electrons are solved again from spin-polarised starts, and a lower state is taken. A trial near the threshold then goes back to about where that state became the lower. The energy that it still gains is added to the outward motion of the kicked atoms and their ligands. A trial ends once the leading atom has turned back, or has come clear, with whatever it carries, by 2.5 Å more than the covalent radii's sum and at least 4 Å, or by 0.8 Å less once it's over the whole slab and pulled by under 0.2 eV/Å. One that does neither in 1.6 ps or 700 steps, or that nears the slab's next image, counts as not leaving. One that is clear counts as leaving if it has energy to spare. That is its kinetic energy along the normal, less the binding that remains and the numerical drift of the total energy, of which a hot molecule, or one with atoms that weren't kicked, is charged only its rise's share. The binding comes from the slab and the fragment calculated apart, each neutral and as it stands. Kicks are tried until one that takes it off and one that doesn't lie within 6%. That assumes that a stronger kick never does less, which can fail where the atom runs into others or can take them with it. Where that seemed likely, a weaker kick was tried too.", "limits": "This is one site and one direction, and counts only the first flight. What leaves is taken to be neutral, and the electrons stay in their lowest state that was found. Their total spin is free to change, which a real flight may be too quick for, and would then cost more. There are no vibrations, which would spread the threshold, and no spin–orbit coupling, which would lower it for a heavy open-shell atom. It isn't the ion energy at which sputtering begins, since an ion passes on only part of its energy, and that has to be turned outwards.", "check_against_measurements": "Three thresholds in r²SCAN were checked against electron-beam damage. A threshold's largest part is the energy to free an atom, which was checked by 24 elements' cohesive energies, without zero-point or spin–orbit terms. In r²SCAN those are a mean of 0.36 eV (6%) off, and the differences between elements 0.51 eV (25%), of which 94% have the right sign. The three thresholds meet the marks that were set beforehand, but those differences miss theirs, of 20%, so a comparison between elemental solids is rough. Cu's own cohesive energy is 3.86 eV, 10.7% over the measured one (Kittel, 2005). Its bonds to other elements weren't checked.", "slab": "Cu₆₄H, over 72 Å². The slab was cut from the bulk crystal, with 8 atomic layers. The lowest 3 are held at the bulk's places. The modified layer is the lowest, in r²SCAN+rVV10 in our DFT code, of those that learned potentials proposed after 6,790 trial structures. A plasma leaves a layer that is less ordered, and often thicker. Its lattice is r²SCAN+rVV10's, from our DFT code. Its free atoms were relaxed in r²SCAN in VASP, to a largest force of 0.04 eV/Å.", "threshold_in_r²SCAN": {"eV": 4.66, "between_eV": [4.537, 4.787], "found": "as the middle of those two kicks, to within 2.7%", "the_Cu_leaves_just_above_it_as": "CuH", "ratio_to_the_frozen_removal_energy": 1.09}, "the_kicked_atoms": {"about": "In r²SCAN, before the kick. Bonds are judged by distance, up to 1.25 times the covalent radii's sum, but none is counted between a compound's cations, and only one for an H on a non-metal. Bader's charges scatter by about 0.1 e between like atoms.", "kicked_mass_Da": 64.6, "depth_of_the_Cu_under_the_highest_atom_Å": 0.51, "bonds_to_the_rest_Å": {"Cu–Cu": [2.44, 2.46, 2.5, 2.5, 2.51, 2.52, 2.54], "H–Cu": [1.7, 1.78]}, "bonds_within_the_group_Å": {"Cu–H": [1.7]}, "Bader_charges_e": {"the_kicked_Cu": 0.09, "the_whole_group": -0.18, "mean_of_the_atoms_that_hold_it": {"Cu": 0.02}}}, "frozen_removal_energy": {"about": "The energy to take the kicked atoms far away with every atom frozen, theirs and the slab's, as single points on the r²SCAN structure. The slab and the free atoms are each neutral, and each the lowest that a few starting spins led to. The other methods start from r²SCAN's electronic states, and only rVV10 has long-range dispersion. Nothing relaxes, so it's more than a desorption energy.", "eV": {"r²SCAN": 4.29, "r²SCAN+rVV10": 4.57, "PBEsol": 4.44, "RPBE": 2.98}, "the_methods": "agree that it costs energy", "spread_eV": 1.59, "spread_%_of_r²SCAN's": 37.0, "moments_in_r²SCAN_μB": {"free CuH": 0, "the slab that is left": 0.01}}, "trials_in_r²SCAN": [{"kick_eV": 4.537, "outcome": "the Cu turned back", "after_fs": 427, "steps_calculated": 195, "highest_rise_of_the_group's_centre_Å": 4.02, "drift_of_the_total_energy_%_of_the_kick": 0.9}, {"kick_eV": 4.787, "outcome": "CuH leaves", "after_fs": 235, "steps_calculated": 108, "highest_rise_of_the_group's_centre_Å": 4.37, "kinetic_energy_along_the_normal_eV": 0.27, "binding_that_remains_eV": 0.07, "spare_eV": 0.2, "drift_of_the_total_energy_%_of_the_kick": 0.0}, {"kick_eV": 5.348, "outcome": "CuH leaves", "after_fs": 173, "steps_calculated": 81, "highest_rise_of_the_group's_centre_Å": 4.31, "kinetic_energy_along_the_normal_eV": 0.94, "binding_that_remains_eV": 0.09, "spare_eV": 0.88, "drift_of_the_total_energy_%_of_the_kick": -0.6}, {"kick_eV": 6.305, "outcome": "CuH leaves", "after_fs": 131, "steps_calculated": 63, "highest_rise_of_the_group's_centre_Å": 4.12, "kinetic_energy_along_the_normal_eV": 2.03, "binding_that_remains_eV": 0.11, "spare_eV": 1.94, "drift_of_the_total_energy_%_of_the_kick": -0.3}], "the_slowest_flight_that_left": {"about": "In r²SCAN, after the kick of 4.787 eV. The rise, the kinetic energy and the pull are along the normal, for the centre of mass of the kicked atoms with any ligands that hung on them, less any that have broken away. Their moment is that within the PAW spheres, which hold only part of it.", "columns": ["fs", "rise_Å", "kinetic_energy_eV", "the_cell's_potential_energy_eV", "pull_back_eV_per_Å", "moment_μB"], "rows": [[13.99, 0.52, 4.26, 0.46, 1.47, 0.0], [29.39, 1.04, 3.51, 1.26, 1.65, 0.0], [44.79, 1.51, 2.67, 1.97, 1.71, 0.0], [64.16, 2.01, 1.92, 2.67, 1.47, 0.0], [88.36, 2.54, 1.27, 3.26, 1.01, 0.0], [115.86, 3.02, 0.85, 3.7, 0.73, 0.0], [151.06, 3.52, 0.52, 3.99, 0.61, 0.0], [195.06, 4.0, 0.33, 4.12, 0.18, 0.0]], "hardest_pull_eV_per_Å": 1.84, "at_a_rise_of_Å": 1.38, "as_CuH_comes_clear": {"angle_from_the_normal_deg": 36, "kinetic_energy_of_its_sideways_motion_eV": 0.14, "kinetic_energy_of_its_rotation_and_vibration_eV": 0.03, "kinetic_energy_of_the_slab_eV": 0.32, "largest_move_of_an_atom_of_the_slab_Å": 0.22}}, "tests_of_the_method": {"The frozen removal energy in r²SCAN on a Γ-centred 3×5 mesh": {"eV": 4.25, "difference_eV": -0.04, "difference_%": -1.0}}, "structure": {"about": "In Å, with atoms counted from 0.", "cell": [[10.07, 0.0, 0.0], [0.0, 7.121, 0.0], [0.0, 0.0, 23.3]], "symbols": ["Cu", "Cu", "Cu", "Cu", "Cu", "Cu", "Cu", "Cu", "Cu", "Cu", "Cu", "Cu", "Cu", "Cu", "Cu", "Cu", "Cu", "Cu", "Cu", "Cu", "Cu", "Cu", "Cu", "Cu", "Cu", "Cu", "Cu", "Cu", "Cu", "Cu", "Cu", "Cu", "Cu", "Cu", "Cu", "Cu", "Cu", "Cu", "Cu", "Cu", "Cu", "Cu", "Cu", "Cu", "Cu", "Cu", "Cu", "Cu", "Cu", "Cu", "Cu", "Cu", "Cu", "Cu", "Cu", "Cu", "Cu", "Cu", "Cu", "Cu", "Cu", "Cu", "Cu", "Cu", "H"], "positions": [[1.259, 1.78, 2.0], [1.259, 5.34, 2.0], [3.776, 1.78, 2.0], [3.776, 5.34, 2.0], [6.294, 1.78, 2.0], [6.294, 5.34, 2.0], [8.811, 1.78, 2.0], [8.811, 5.34, 2.0], [2.518, 3.56, 3.259], [2.518, 0.0, 3.259], [5.035, 3.56, 3.259], [5.035, 0.0, 3.259], [7.552, 3.56, 3.259], [7.552, 0.0, 3.259], [0.0, 3.56, 3.259], [0.0, 0.0, 3.259], [3.776, 5.34, 4.518], [3.776, 1.78, 4.518], [6.294, 5.34, 4.518], [6.294, 1.78, 4.518], [8.811, 5.34, 4.518], [8.811, 1.78, 4.518], [1.259, 5.34, 4.518], [1.259, 1.78, 4.518], [5.033, 0.002, 5.808], [5.037, 3.561, 5.803], [7.555, 0.002, 5.808], [7.55, 3.561, 5.803], [0.002, -0.001, 5.801], [0.001, 3.562, 5.808], [2.516, -0.001, 5.801], [2.516, 3.562, 5.808], [6.294, 1.775, 7.093], [6.294, 5.339, 7.093], [8.813, 1.787, 7.092], [8.809, 5.341, 7.086], [1.259, 1.779, 7.083], [1.259, 5.342, 7.114], [3.775, 1.787, 7.092], [3.779, 5.341, 7.086], [7.553, 3.556, 8.352], [7.552, -0.003, 8.357], [0.002, 3.573, 8.362], [-0.005, -0.003, 8.348], [2.516, 3.573, 8.362], [2.524, -0.003, 8.348], [5.036, 3.556, 8.352], [5.036, -0.003, 8.356], [8.805, 5.33, 9.691], [8.807, 1.763, 9.691], [1.26, 5.323, 9.79], [1.26, 1.784, 9.633], [3.784, 5.33, 9.691], [3.783, 1.764, 9.691], [6.294, 5.336, 9.693], [6.295, 1.781, 9.689], [-0.011, 0.021, 10.862], [-0.01, 3.486, 10.846], [2.533, 0.022, 10.863], [2.53, 3.486, 10.847], [5.038, 0.0, 10.836], [5.037, 3.555, 10.838], [7.552, 0.0, 10.836], [7.552, 3.555, 10.838], [1.26, -0.981, 11.371]], "held_atoms": [0, 1, 2, 3, 4, 5, 6, 7, 8, 9, 10, 11, 12, 13, 14, 15, 16, 17, 18, 19, 20, 21, 22, 23], "kicked_atoms": [56, 64], "direction_of_the_kick": [0, 0, 1], "moves_of_over_0.2_Å_by_the_end_of_the_trial_at_4.787_eV": {"Cu 53": [-0.08, -0.03, 0.2], "Cu 56": [0.76, -0.03, 4.4], "Cu 58": [-0.19, -0.09, 0.08], "H 64": [-0.55, 0.67, 2.49]}}, "run_times": ["r²SCAN relaxation in VASP (65 atoms): 1,504 s on 32 vCPUs (Intel Xeon).", "single point in VASP (r²SCAN), 7 runs (63 to 65 atoms): 268 to 1,248 s each on 32 vCPUs (AMD EPYC, Intel Xeon).", "single points of a free atom or molecule in VASP, in several spin states (r²SCAN), 4 runs (2 atoms): 72 to 96 s each on 16 vCPUs (AMD EPYC).", "a leg of a r²SCAN trajectory in VASP, 10 runs (65 atoms): 1,754 to 5,335 s each on 32 vCPUs (AMD EPYC, Intel Xeon).", "single points in VASP (r²SCAN, r²SCAN+rVV10, PBEsol, RPBE), 2 runs (63 to 65 atoms): 304 to 455 s each on 32 vCPUs (AMD EPYC).", "single points of a free atom or molecule in VASP, in several spin states (r²SCAN, r²SCAN+rVV10, PBEsol, RPBE) (2 atoms): 102 s on 16 vCPUs (AMD EPYC).", "r²SCAN single point in VASP, with Bader's charges by critic2 (65 atoms): 396 s on 32 vCPUs (AMD EPYC)."]}